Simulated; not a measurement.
{"fragment": "Al(acac)Cl", "formula": "AlC5H7O2Cl", "abbreviations": {"acac": "acetylacetonate, C5H7O2"}, "face": "η₂-CuAl(001)", "about": "Part of a network of reactions for the thermal atomic layer deposition of CuAl on itself. The slab was cut from the crystal at rev-vdW-DF2's lattice (a = 12.064, b = 4.085, c = 6.914 Å), and is 11.3 Å thick, with its lowest 70% of atoms held and Al and Cu outermost. That cell is monoclinic, with β = 124.9°. In rev-vdW-DF2 it had the lowest surface energy of 43 endings of 6 low-index faces that aren't polar, each in its smallest cell, at chemical potentials midway between those of the film's equilibria with its two neighbouring solids. In rev-vdW-DF2's tests of this slab with Cl, CO and an adatom, a finer k-mesh than the energies' moved an energy of adsorption by up to 0.02 eV (1.6%), a wider cell (where the site was the same) by 0.01 eV (1.1%), and more held layers by 0.05 eV (3.6%), where the percentages are of those energies' mean size. The film is taken to be this form of the crystal, though it may grow in another, or be amorphous.", "method": "Plane-wave PAW DFT. rev-vdW-DF2 made the structures and vibrations, from starts that learned potentials proposed, and r²SCAN+rVV10, optB88-vdW and RPBE are single points on those structures. optB88-vdW is close kin to rev-vdW-DF2, so their agreement shows little, and RPBE has no dispersion, so it binds large fragments too weakly. A star marks what is adsorbed. Each fragment is alone in its cell on a clean face, where a film that grows is crowded and rough. Energies are electronic, with no zero-point energy unless they say so. The slab is Al60Cu55, with its lowest 80 atoms held, in a cell of 1.23 nm² by 30 Å, with a dipole correction. Its k-mesh is 2×2 shifted for structures and 3×3 shifted for energies, which are extrapolated from a Gaussian smearing of 0.2 eV. Each energy had a search for lower electronic states. rev-vdW-DF2's also tested for a magnet, and the other methods have spin only where it found one. Free molecules and solids were relaxed in rev-vdW-DF2 too, in cells and meshes of their own, and each method has one cutoff for them and the slab. Atoms count as bonded within 1.22 times the sum of their covalent radii plus 0.1 Å, and hollows of different stacking aren't told apart. Wavenumbers are with the slab held still, so by the reduced mass the stretch of a bond to one of its atoms is too low, by up to about half where that atom is much the lighter.", "search": "The learned potential PET-MAD relaxed 112 starts, which were made by docking it at random sites. It then tried 96 changes to the lowest. Another learned potential relaxed 144 more starts. DFT relaxed 5 of the proposed structures.", "known_errors": ["Against 9 binding energies of H, O and small molecules on Ru, Rh and Ir, derived from measurements, the mean absolute error was 0.33 eV (29% of the mean size) in rev-vdW-DF2, 0.49 (43%) in r²SCAN+rVV10, 0.33 (29%) in optB88-vdW and 0.29 (25%) in RPBE. In rev-vdW-DF2, all of them were too strong. RPBE's error is mostly that of NH₃ and two alkanes, which it binds too weakly or not at all. In rev-vdW-DF2, 7 differences between them of over 0.2 eV (0.61 on average) were 25% off, and 100% had the right sign. So rev-vdW-DF2 missed our pass mark (0.2 eV and 25%, with differences under 50% off and 85% right in sign). Trends between faces are barely tested. No measured case had a halogen, a precursor or a large ligand, or was on Mo or a compound.", "In all 26 whole reactions that were checked against tabulated enthalpies (of metal halides, carbonyls and RuO₄), all four methods put the way from the gaseous precursor to the film too far uphill, by a mean 1.6 to 1.9 eV a molecule (47% to 57% of the mean size). Their spread doesn't show this error, and how it's shared among the steps is unknown.", "A random 75 early fragments were searched again, about three times as hard and from another seed. In rev-vdW-DF2 that found a state over 0.1 eV lower (3% of a mean formation energy) in 6 of them, by at most 0.8 eV. The larger ones among them had had about 50 to 65 starts on PET-MAD, where later ones have 112."], "first_starts_that_became_something_else_on_PET-MAD": {"Al(acac)* + Cl*": 3, "Al(cyclo[C(CH3)(O)C(CH3)(O)CH])Cl*": 3}, "formation_energy_eV": {"reaction": "Al(solid) + 5 CH4(g) + 2 H2O(g) + HCl(g) → Al(acac)Cl* + 9 H2(g)", "rev-vdW-DF2": 0.25, "r²SCAN+rVV10": 0.68, "optB88-vdW": -0.31, "RPBE": 2.79, "range": "3.10 eV, 308% of their mean size (0.99 eV without RPBE)", "signs": "differ"}, "in_rev-vdW-DF2": {"bonded": "Al to 2 Al and 1 Cu; O to 1 Al (×2); C to 1 Al", "bonds_to_the_slab_Å": {"Al1–Cu(s)": [2.37], "Al1–Al(s)": [2.84, 2.87], "O7–Al(s)": [1.88], "C10–Al(s)": [2.11], "O15–Al(s)": [1.91]}, "own_bonds_Å": {"C2–C6": 1.49, "Al1–O7": 1.86, "C6–O7": 1.41, "C6–C8": 1.34, "C8–C10": 1.49, "C10–C11": 1.52, "Al1–O15": 1.84, "C10–O15": 1.51, "Al1–Cl16": 2.12}, "bader_charge_e": -1.12, "bader_charges_e": {"Al1": 2.23, "C2": 0.04, "C6": 0.4, "O7": -1.47, "C8": -0.05, "C10": -0.14, "C11": 0.03, "O15": -1.42, "Cl16": -0.82}, "work_function_eV": {"clean": 4.09, "with_it": 4.32}, "d_band_centre_of_the_bonded_atoms_when_clean_eV": -3.45, "largest_move_of_a_slab_atom_Å": 0.46, "poses_and_their_eV_above_it_on_the_structures_mesh": [["Al to 2 Al and 1 Cu; O to 1 Al (×2); C to 1 Al", 0.0], ["Al to 2 Al and 1 Cu; C to 1 Al; O to 1 Al (×2)", 0.09], ["Al to 1 Al and 1 Cu; O to 1 Al (×2); C to 1 Al", 0.12], ["Al to 2 Al and 1 Cu; C to 1 Al (×2); O to 1 Al", 0.32], ["Al to 3 Al and 1 Cu; O to 1 Al (×2); C to 1 Al and 1 Cu", 0.59]], "structure_Å": "Al1 0.00 0.00 2.09; C2 3.70 0.41 3.48; H3 3.40 -0.40 4.17; H4 4.20 1.20 4.06; H5 4.42 -0.02 2.77; C6 2.51 0.96 2.76; O7 1.86 0.01 1.96; C8 2.00 2.20 2.84; H9 2.52 2.91 3.49; C10 0.86 2.77 2.07; C11 0.26 3.96 2.80; H12 -0.14 3.66 3.78; H13 1.02 4.75 2.94; H14 -0.57 4.40 2.22; O15 -0.28 1.81 1.87; Cl16 -0.58 -0.74 4.00; Cu(s) -0.46 -0.68 -0.12; Al(s) -1.29 1.72 0.24; Al(s) 2.06 -0.43 0.14; Al(s) 1.74 3.21 0.21"}, "run_times": ["a search for a fragment's poses with the learned potential PET-MAD (131 atoms): 981 s on 16 vCPUs (AMD EPYC).", "relaxations with a learned potential, and not DFT (131 atoms): 29 s on one shared H100.", "rev-vdW-DF2 relaxation of a slab, 6 runs (115 to 131 atoms): 109 to 798 s each on 16 vCPUs (Intel Xeon).", "rev-vdW-DF2 single point on a slab, with a search for lower electronic states, 3 runs (115 to 131 atoms): 36 to 696 s each on 16 vCPUs (AMD EPYC).", "r²SCAN+rVV10 single point on a slab, with a search for lower electronic states, 2 runs (115 to 131 atoms): 228 to 366 s each on 16 vCPUs (AMD EPYC, Intel Xeon).", "optB88-vdW single point on a slab, with a search for lower electronic states, 2 runs (115 to 131 atoms): 69 to 135 s each on 16 vCPUs (AMD EPYC, Intel Xeon).", "RPBE single point on a slab, with a search for lower electronic states, 2 runs (115 to 131 atoms): 64 to 85 s each on 16 vCPUs (AMD EPYC).", "rev-vdW-DF2 force constants of an adsorbate by finite differences in the DFT code, 3 runs (131 atoms): 1,039 to 2,689 s each on 16 vCPUs (AMD EPYC, Intel Xeon)."]}